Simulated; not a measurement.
{"formula": "Na2Ti3O7", "space_group": "P2_1/m", "property": "shifts of the vibrations at Γ with pressure", "method": {"name": "harmonic modes at Γ, from force constants by perturbation theory in r²SCAN, in cells with 2% less and more volume, with the shape and atoms relaxed", "program": "The DFT code, with our own scripts for the modes and their slopes", "known_error": "In our tests on 14 insulators without moments, half of 62 measured slopes, all under 10 cm⁻¹ per GPa, were met within 0.4, and nine in ten within 1.1."}, "notes": ["A Grüneisen parameter is −d ln ν/d ln V, and a slope is that times the frequency over the bulk modulus, both at zero pressure and 0 K.", "In our tests, two codes' Grüneisen parameters differed by up to 0.15 for lines above 170 cm⁻¹, and mostly by up to 0.4 for those from 90 to 150, and none under 90 was compared. For a line near 90 cm⁻¹ that pressure softens fast, they were −5.9 and −4.4.", "Polar modes are taken at their transverse frequencies.", "The cell's angles change too, so the axes' changes needn't add up to the volume's.", "The remaining notes are on the crystal's structure and ground state.", "In a wide-gap oxide of Ti, V, Nb, Ta, Mo or W, the gap in r²SCAN is typically 0 to 15% below the measured edge of absorption, by our tests."], "values": {"highest_mode_slope_cm-1_per_GPa": 6.8, "highest_mode_gruneisen_parameter": 0.75, "least_gruneisen_parameter_of_modes_from_50_cm-1": 0.02, "modes": [{"frequency_cm-1": 69, "symmetry": "Ag", "allowed_in": "Raman", "gruneisen_parameter": 5.3, "slope_cm-1_per_GPa": 3.6, "kinetic_energy_and_motion": "Na 91%"}, {"frequency_cm-1": 70, "symmetry": "Bu", "allowed_in": "infrared", "gruneisen_parameter": 6.0, "slope_cm-1_per_GPa": 4.2, "kinetic_energy_and_motion": "Na 87%"}, {"frequency_cm-1": 101, "symmetry": "Bg", "allowed_in": "Raman", "gruneisen_parameter": 1.8, "slope_cm-1_per_GPa": 1.8, "kinetic_energy_and_motion": "Na 37%, Ti 33%, O 29%"}, {"frequency_cm-1": 113, "symmetry": "Ag", "allowed_in": "Raman", "gruneisen_parameter": 2.7, "slope_cm-1_per_GPa": 3.0, "kinetic_energy_and_motion": "Ti 61%, Na 23%, O 16%"}, {"frequency_cm-1": 116, "symmetry": "Au", "allowed_in": "infrared", "gruneisen_parameter": 2.2, "slope_cm-1_per_GPa": 2.6, "kinetic_energy_and_motion": "Na 80%"}, {"frequency_cm-1": 117, "symmetry": "Bu", "allowed_in": "infrared", "gruneisen_parameter": 3.0, "slope_cm-1_per_GPa": 3.5, "kinetic_energy_and_motion": "Na 89%"}, {"frequency_cm-1": 118, "symmetry": "Au", "allowed_in": "infrared", "gruneisen_parameter": 1.4, "slope_cm-1_per_GPa": 1.7, "kinetic_energy_and_motion": "Na 51%, Ti 32%, O 17%"}, {"frequency_cm-1": 119, "symmetry": "Bg", "allowed_in": "Raman", "gruneisen_parameter": 1.7, "slope_cm-1_per_GPa": 2.0, "kinetic_energy_and_motion": "Na 81%"}, {"frequency_cm-1": 139, "symmetry": "Ag", "allowed_in": "Raman", "gruneisen_parameter": 2.3, "slope_cm-1_per_GPa": 3.2, "kinetic_energy_and_motion": "Na 71%, Ti 20%"}, {"frequency_cm-1": 153, "symmetry": "Au", "allowed_in": "infrared", "gruneisen_parameter": 1.9, "slope_cm-1_per_GPa": 2.9, "kinetic_energy_and_motion": "Na 40%, O 37%, Ti 23%"}, {"frequency_cm-1": 153, "symmetry": "Bu", "allowed_in": "infrared", "gruneisen_parameter": 0.6, "slope_cm-1_per_GPa": 0.9, "kinetic_energy_and_motion": "O 53%, Ti 42%"}, {"frequency_cm-1": 154, "symmetry": "Ag", "allowed_in": "Raman", "gruneisen_parameter": 1.8, "slope_cm-1_per_GPa": 2.7, "kinetic_energy_and_motion": "O 54%, Ti 32%"}, {"frequency_cm-1": 155, "symmetry": "Bg", "allowed_in": "Raman", "gruneisen_parameter": 2.4, "slope_cm-1_per_GPa": 3.7, "kinetic_energy_and_motion": "Na 67%, O 17%, Ti 15%"}, {"frequency_cm-1": 170, "symmetry": "Ag", "allowed_in": "Raman", "gruneisen_parameter": 1.22, "slope_cm-1_per_GPa": 2.1, "kinetic_energy_and_motion": "Ti 36%, Na 34%, O 30%"}, {"frequency_cm-1": 173, "symmetry": "Bg", "allowed_in": "Raman", "gruneisen_parameter": 0.91, "slope_cm-1_per_GPa": 1.6, "kinetic_energy_and_motion": "Ti 73%, O 24%"}, {"frequency_cm-1": 193, "symmetry": "Bu", "allowed_in": "infrared", "gruneisen_parameter": 1.37, "slope_cm-1_per_GPa": 2.6, "kinetic_energy_and_motion": "Na 53%, O 35%"}, {"frequency_cm-1": 196, "symmetry": "Bg", "allowed_in": "Raman", "gruneisen_parameter": 1.24, "slope_cm-1_per_GPa": 2.4, "kinetic_energy_and_motion": "Ti 61%, O 38%"}, {"frequency_cm-1": 196, "symmetry": "Au", "allowed_in": "infrared", "gruneisen_parameter": 1.31, "slope_cm-1_per_GPa": 2.5, "kinetic_energy_and_motion": "Ti 67%, O 25%"}, {"frequency_cm-1": 200, "symmetry": "Bu", "allowed_in": "infrared", "gruneisen_parameter": 4.46, "slope_cm-1_per_GPa": 8.8, "kinetic_energy_and_motion": "Na 58%, Ti 21%, O 21%"}, {"frequency_cm-1": 217, "symmetry": "Ag", "allowed_in": "Raman", "gruneisen_parameter": 2.25, "slope_cm-1_per_GPa": 4.8, "kinetic_energy_and_motion": "Na 56%, O 37%"}, {"frequency_cm-1": 219, "symmetry": "Au", "allowed_in": "infrared", "gruneisen_parameter": 0.43, "slope_cm-1_per_GPa": 0.9, "kinetic_energy_and_motion": "O 79%, Ti 17%"}, {"frequency_cm-1": 223, "symmetry": "Bg", "allowed_in": "Raman", "gruneisen_parameter": 0.83, "slope_cm-1_per_GPa": 1.8, "kinetic_energy_and_motion": "O 83%"}, {"frequency_cm-1": 229, "symmetry": "Ag", "allowed_in": "Raman", "gruneisen_parameter": 1.76, "slope_cm-1_per_GPa": 4.0, "kinetic_energy_and_motion": "Ti 43%, Na 38%, O 19%"}, {"frequency_cm-1": 230, "symmetry": "Bu", "allowed_in": "infrared", "gruneisen_parameter": 2.56, "slope_cm-1_per_GPa": 5.8, "kinetic_energy_and_motion": "Na 34%, O 34%, Ti 32%"}, {"frequency_cm-1": 232, "symmetry": "Ag", "allowed_in": "Raman", "gruneisen_parameter": 1.92, "slope_cm-1_per_GPa": 4.4, "kinetic_energy_and_motion": "O 61%, Na 21%, Ti 18%"}, {"frequency_cm-1": 254, "symmetry": "Bg", "allowed_in": "Raman", "gruneisen_parameter": 0.02, "slope_cm-1_per_GPa": 0.0, "kinetic_energy_and_motion": "O 63%, Ti 37%"}, {"frequency_cm-1": 256, "symmetry": "Ag", "allowed_in": "Raman", "gruneisen_parameter": 1.84, "slope_cm-1_per_GPa": 4.7, "kinetic_energy_and_motion": "O 34%, Ti 34%, Na 32%"}, {"frequency_cm-1": 256, "symmetry": "Au", "allowed_in": "infrared", "gruneisen_parameter": 0.19, "slope_cm-1_per_GPa": 0.5, "kinetic_energy_and_motion": "O 70%, Ti 28%"}, {"frequency_cm-1": 258, "symmetry": "Bu", "allowed_in": "infrared", "gruneisen_parameter": 1.08, "slope_cm-1_per_GPa": 2.8, "kinetic_energy_and_motion": "O 67%, Ti 27%"}, {"frequency_cm-1": 277, "symmetry": "Au", "allowed_in": "infrared", "gruneisen_parameter": 0.41, "slope_cm-1_per_GPa": 1.1, "kinetic_energy_and_motion": "O 69%, Ti 30%"}, {"frequency_cm-1": 280, "symmetry": "Bu", "allowed_in": "infrared", "gruneisen_parameter": 0.81, "slope_cm-1_per_GPa": 2.3, "kinetic_energy_and_motion": "Ti 53%, O 40%"}, {"frequency_cm-1": 282, "symmetry": "Ag", "allowed_in": "Raman", "gruneisen_parameter": 1.26, "slope_cm-1_per_GPa": 3.5, "kinetic_energy_and_motion": "Ti 52%, O 44%"}, {"frequency_cm-1": 284, "symmetry": "Bg", "allowed_in": "Raman", "gruneisen_parameter": 0.5, "slope_cm-1_per_GPa": 1.4, "kinetic_energy_and_motion": "O 83%, Ti 15%"}, {"frequency_cm-1": 287, "symmetry": "Bu", "allowed_in": "infrared", "gruneisen_parameter": 1.69, "slope_cm-1_per_GPa": 4.8, "kinetic_energy_and_motion": "O 57%, Ti 23%, Na 20%"}, {"frequency_cm-1": 288, "symmetry": "Au", "allowed_in": "infrared", "gruneisen_parameter": 0.29, "slope_cm-1_per_GPa": 0.8, "kinetic_energy_and_motion": "O 74%, Ti 26%"}, {"frequency_cm-1": 294, "symmetry": "Ag", "allowed_in": "Raman", "gruneisen_parameter": 0.99, "slope_cm-1_per_GPa": 2.9, "kinetic_energy_and_motion": "O 71%, Ti 28%"}, {"frequency_cm-1": 299, "symmetry": "Bg", "allowed_in": "Raman", "gruneisen_parameter": 0.43, "slope_cm-1_per_GPa": 1.3, "kinetic_energy_and_motion": "O 70%, Ti 29%"}, {"frequency_cm-1": 308, "symmetry": "Bu", "allowed_in": "infrared", "gruneisen_parameter": 1.31, "slope_cm-1_per_GPa": 4.0, "kinetic_energy_and_motion": "O 53%, Ti 44%"}, {"frequency_cm-1": 315, "symmetry": "Ag", "allowed_in": "Raman", "gruneisen_parameter": 1.53, "slope_cm-1_per_GPa": 4.8, "kinetic_energy_and_motion": "O 55%, Ti 37%"}, {"frequency_cm-1": 315, "symmetry": "Bu", "allowed_in": "infrared", "gruneisen_parameter": 0.38, "slope_cm-1_per_GPa": 1.2, "kinetic_energy_and_motion": "O 80%, Ti 18%"}, {"frequency_cm-1": 330, "symmetry": "Bu", "allowed_in": "infrared", "gruneisen_parameter": 1.2, "slope_cm-1_per_GPa": 3.9, "kinetic_energy_and_motion": "O 73%, Ti 26%"}, {"frequency_cm-1": 342, "symmetry": "Ag", "allowed_in": "Raman", "gruneisen_parameter": 1.62, "slope_cm-1_per_GPa": 5.5, "kinetic_energy_and_motion": "O 52%, Ti 47%"}, {"frequency_cm-1": 350, "symmetry": "Ag", "allowed_in": "Raman", "gruneisen_parameter": 0.48, "slope_cm-1_per_GPa": 1.7, "kinetic_energy_and_motion": "O 86%"}, {"frequency_cm-1": 383, "symmetry": "Ag", "allowed_in": "Raman", "gruneisen_parameter": 0.87, "slope_cm-1_per_GPa": 3.3, "kinetic_energy_and_motion": "O 84%, Ti 15%"}, {"frequency_cm-1": 383, "symmetry": "Bu", "allowed_in": "infrared", "gruneisen_parameter": 0.87, "slope_cm-1_per_GPa": 3.3, "kinetic_energy_and_motion": "O 80%, Ti 18%"}, {"frequency_cm-1": 396, "symmetry": "Ag", "allowed_in": "Raman", "gruneisen_parameter": 0.77, "slope_cm-1_per_GPa": 3.0, "kinetic_energy_and_motion": "O 94%"}, {"frequency_cm-1": 406, "symmetry": "Bu", "allowed_in": "infrared", "gruneisen_parameter": 1.17, "slope_cm-1_per_GPa": 4.7, "kinetic_energy_and_motion": "O 70%, Ti 28%"}, {"frequency_cm-1": 432, "symmetry": "Au", "allowed_in": "infrared", "gruneisen_parameter": 1.85, "slope_cm-1_per_GPa": 7.9, "kinetic_energy_and_motion": "O 88%; stretches Ti–O"}, {"frequency_cm-1": 445, "symmetry": "Ag", "allowed_in": "Raman", "gruneisen_parameter": 0.69, "slope_cm-1_per_GPa": 3.1, "kinetic_energy_and_motion": "O 89%"}, {"frequency_cm-1": 464, "symmetry": "Bu", "allowed_in": "infrared", "gruneisen_parameter": 0.64, "slope_cm-1_per_GPa": 3.0, "kinetic_energy_and_motion": "O 95%"}, {"frequency_cm-1": 470, "symmetry": "Bg", "allowed_in": "Raman", "gruneisen_parameter": 2.01, "slope_cm-1_per_GPa": 9.3, "kinetic_energy_and_motion": "O 89%; stretches Ti–O"}, {"frequency_cm-1": 481, "symmetry": "Ag", "allowed_in": "Raman", "gruneisen_parameter": 0.74, "slope_cm-1_per_GPa": 3.5, "kinetic_energy_and_motion": "O 90%"}, {"frequency_cm-1": 485, "symmetry": "Bu", "allowed_in": "infrared", "gruneisen_parameter": 0.42, "slope_cm-1_per_GPa": 2.0, "kinetic_energy_and_motion": "O 84%, Ti 15%"}, {"frequency_cm-1": 497, "symmetry": "Ag", "allowed_in": "Raman", "gruneisen_parameter": 0.52, "slope_cm-1_per_GPa": 2.6, "kinetic_energy_and_motion": "O 85%"}, {"frequency_cm-1": 515, "symmetry": "Au", "allowed_in": "infrared", "gruneisen_parameter": 1.74, "slope_cm-1_per_GPa": 8.9, "kinetic_energy_and_motion": "O 94%; stretches Ti–O"}, {"frequency_cm-1": 547, "symmetry": "Bu", "allowed_in": "infrared", "gruneisen_parameter": 0.81, "slope_cm-1_per_GPa": 4.4, "kinetic_energy_and_motion": "O 75%, Ti 24%; stretches Ti–O"}, {"frequency_cm-1": 560, "symmetry": "Bu", "allowed_in": "infrared", "gruneisen_parameter": 0.42, "slope_cm-1_per_GPa": 2.4, "kinetic_energy_and_motion": "O 76%, Ti 22%"}, {"frequency_cm-1": 574, "symmetry": "Bg", "allowed_in": "Raman", "gruneisen_parameter": 1.3, "slope_cm-1_per_GPa": 7.4, "kinetic_energy_and_motion": "O 97%; stretches Ti–O"}, {"frequency_cm-1": 575, "symmetry": "Ag", "allowed_in": "Raman", "gruneisen_parameter": 0.84, "slope_cm-1_per_GPa": 4.8, "kinetic_energy_and_motion": "O 72%, Ti 27%; stretches Ti–O"}, {"frequency_cm-1": 617, "symmetry": "Au", "allowed_in": "infrared", "gruneisen_parameter": 1.12, "slope_cm-1_per_GPa": 6.8, "kinetic_energy_and_motion": "O 98%; stretches Ti–O"}, {"frequency_cm-1": 642, "symmetry": "Bg", "allowed_in": "Raman", "gruneisen_parameter": 0.99, "slope_cm-1_per_GPa": 6.3, "kinetic_energy_and_motion": "O 99%; stretches Ti–O"}, {"frequency_cm-1": 666, "symmetry": "Bu", "allowed_in": "infrared", "gruneisen_parameter": 0.57, "slope_cm-1_per_GPa": 3.7, "kinetic_energy_and_motion": "O 67%, Ti 33%; stretches Ti–O"}, {"frequency_cm-1": 685, "symmetry": "Ag", "allowed_in": "Raman", "gruneisen_parameter": 0.54, "slope_cm-1_per_GPa": 3.7, "kinetic_energy_and_motion": "O 69%, Ti 31%; stretches Ti–O"}, {"frequency_cm-1": 718, "symmetry": "Bu", "allowed_in": "infrared", "gruneisen_parameter": 0.35, "slope_cm-1_per_GPa": 2.5, "kinetic_energy_and_motion": "O 89%; stretches Ti–O"}, {"frequency_cm-1": 743, "symmetry": "Ag", "allowed_in": "Raman", "gruneisen_parameter": 0.52, "slope_cm-1_per_GPa": 3.8, "kinetic_energy_and_motion": "O 89%; stretches Ti–O"}, {"frequency_cm-1": 818, "symmetry": "Bu", "allowed_in": "infrared", "gruneisen_parameter": 0.79, "slope_cm-1_per_GPa": 6.4, "kinetic_energy_and_motion": "O 79%, Ti 21%; stretches Ti–O"}, {"frequency_cm-1": 842, "symmetry": "Ag", "allowed_in": "Raman", "gruneisen_parameter": 0.69, "slope_cm-1_per_GPa": 5.7, "kinetic_energy_and_motion": "O 80%, Ti 20%; stretches Ti–O"}, {"frequency_cm-1": 887, "symmetry": "Ag", "allowed_in": "Raman", "gruneisen_parameter": 0.69, "slope_cm-1_per_GPa": 6.1, "kinetic_energy_and_motion": "O 77%, Ti 23%; stretches Ti–O"}, {"frequency_cm-1": 910, "symmetry": "Bu", "allowed_in": "infrared", "gruneisen_parameter": 0.75, "slope_cm-1_per_GPa": 6.8, "kinetic_energy_and_motion": "O 82%, Ti 18%; stretches Ti–O"}], "bulk_modulus_GPa": 101, "percent_change_of_axes_for_1_percent_of_volume": {"a": 0.52, "b": 0.15, "c": 0.33}}, "structure": {"cell": {"a": 8.553, "b": 3.785, "c": 9.135, "beta": 101.77}, "sites": [["Na", "2e", -0.001, 0.25, 0.1583], ["Na", "2e", 0.1818, 0.25, 0.5872], ["Ti", "2e", 0.5309, 0.25, 0.28], ["Ti", "2e", 0.6474, 0.25, 0.9851], ["Ti", "2e", 0.7496, 0.25, 0.676], ["O", "2e", 0.3034, 0.25, 0.3169], ["O", "2e", 0.415, 0.25, 0.0436], ["O", "2e", 0.5152, 0.25, 0.7534], ["O", "2e", 0.6497, 0.25, 0.4625], ["O", "2e", 0.7188, 0.25, 0.1878], ["O", "2e", 0.8255, 0.25, 0.909], ["O", "2e", 0.9446, 0.25, 0.6536]], "relaxed_in": "r²SCAN", "starting_structure": "a measured one from the Crystallography Open Database"}, "ground_state": {"method": "r²SCAN", "program": "dft", "energy_above_hull_meV_per_atom": 8, "magnetic_order": "none"}, "notes_on_the_results": {"notes": ["A separate calculation of its harmonic spectrum, by frozen waves, found no imaginary mode at its own wavevectors."]}, "run_times": {"this_property": ["r²SCAN relaxation in a fixed cell, 7 runs (24 atoms, 150 k-points): from 18 s (4 steps) to 56 s (7 steps) on 16 vCPUs (AMD EPYC), summing to 3.6 min.", "r²SCAN DFPT Γ-point phonons with their ground state, 3 runs (24 atoms, 36 k-points): 47 to 57 s each on 16 vCPUs (Intel Xeon), summing to 2.6 min.", "Together these used 99 vCPU-minutes."]}}